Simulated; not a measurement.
{"formula": "GeSe", "space_group": "Pnma", "property": "the band gap in the modified Becke–Johnson potential, a semilocal stand-in for a hybrid", "method": {"name": "the mBJ potential, starting from the crystal as relaxed in r²SCAN+rVV10", "program": "VASP 6.6.1", "run_in": "mBJ", "in_general": "Tran and Blaha's potential (2009) is made for gaps. It is self-consistent on the ground state's structure and magnetic order, without spin–orbit coupling. In our tests against measured gaps, it erred by 0.2 eV without bias for 29 common s–p semiconductors, where r²SCAN was 0.55 too low. mBJ averaged 0.7 too low for wide-gap insulators, 0.4 for empty d shells and 1.3 for copper(I). Open d shells can be far off. VASP gives the potential and its levels, and our own scripts find the band edges.", "caveats": ["The authors of mBJ fitted its two parameters to the measured band gaps of 23 solids, and this crystal may have been among them."]}, "values": {"band_gap_in_mBJ_in_eV": 1.16, "excess_of_the_least_direct_gap_over_the_band_gap_in_mBJ_in_eV": 0}, "structure": {"cell": {"a": 10.957, "b": 3.798, "c": 4.547}, "sites": [["Ge", "4c", 0.1242, 0.25, 0.1164], ["Se", "4c", 0.3518, 0.25, 0.9896]], "relaxed_in": "r²SCAN+rVV10", "starting_structure": "a measured one from the Crystallography Open Database"}, "notes_on_the_results": {"notes": ["Band gap in mBJ, by VASP, on the structure that r²SCAN+rVV10 gave: 1.16 eV, direct, at Γ.", "The potential's strength c, which follows from the cell's mean of |∇ρ|/ρ, is 1.21. Becke and Johnson's own potential has c = 1.", "Band gap in r²SCAN+rVV10 itself, by our DFT code in the ground state: 1.03 eV, direct, at Γ."]}, "run_times": {"this_calculation": ["VASP, mBJ ground state and band-edge search (8 atoms, 60 k-points): 99 s on 16 vCPUs (Intel Xeon)."]}}